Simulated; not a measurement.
{"formula": "Na2AgCdBr6", "space_group": "P1", "property": "orbital make-up of the electronic states", "method": {"name": "r²SCAN+rVV10, with Löwdin's projections of the states", "program": "our DFT code", "known_error": "In our tests on 61 crystals, our DFT code and VASP agreed within 0.05 eV on a centre and 1 point on a share nine times in ten, but another choice of orbitals often changes a share by 10 to 60% of itself, and typically moves a centre by 0.1 eV, or by 0.3 for an early metal's d and 0.7 for a metal's p."}, "notes": ["Our DFT code projects the states on free atoms' orbitals, made orthogonal by Löwdin's method, and our own script averages over energy, so counts and shares are approximate.", "A shell's centre is the mean energy of the middle 80% of its filled states, over all its element's atoms, and its marks are the means around their 10% and 90% points. Its count includes its share of the bonds, so a formally empty shell has one too.", "In our tests against measurement (in arXiv:1505.05245 and arXiv:2007.11150), r²SCAN put the d states of Zn and Cd 1.6 to 3.2 eV too high.", "Energies are from the valence-band top, and states are counted down to −12 eV, or −17 for Cd 4d and Br 4p. A shell may have gaps between its marks, so its centre is a mean and needn't be a level. Weight in a distant band can pull a mark far out, and the centre too.", "The shares of the highest filled and the lowest empty state are means over any states that are degenerate with them. Those within 0.3 eV can differ, since a flatter band nearby can outweigh that state.", "The rest of the states lies in shells that aren't named, such as most elements' outer s, or in no orbital, as between the atoms. Most metals' empty p shells aren't projected on, so their neighbours' counts and shares take in part of that weight.", "These states are calculated without spin–orbit coupling, which would split Br 4p.", "The remaining notes are on the crystal's structure and ground state.", "r²SCAN+rVV10 can choose the wrong magnetic order, or give one to a crystal that really has none."], "caution": "The crystal's structure or ground state is in some doubt; see the notes after the results.", "structure": {"cell": {"a": 7.021, "b": 7.063, "c": 7.459, "alpha": 62.04, "beta": 89.67, "gamma": 63.16}, "sites": [["Na", "1a", 0, 0, 0], ["Na", "1a", 0.4946, 0.0119, 0.5042], ["Ag", "1a", 0.1915, 0.6078, 0.5815], ["Cd", "1a", 0.6913, 0.6092, 0.0884], ["Br", "1a", 0.0833, 0.4897, 0.3256], ["Br", "1a", 0.2991, 0.7531, 0.8097], ["Br", "1a", 0.4135, 0.7697, 0.319], ["Br", "1a", 0.5818, 0.0849, 0.84], ["Br", "1a", 0.7948, 0.1418, 0.2985], ["Br", "1a", 0.9209, 0.5033, 0.7967]], "relaxed_in": "r²SCAN+rVV10", "starting_structure": "a calculated one from the Alexandria database"}, "values": {"filled_shells": {"Ag 4d": {"electrons_per_atom": 9.6, "centre_eV": -3.23, "lower_mark_eV": -4.3, "upper_mark_eV": -1.3}, "Cd 4d": {"electrons_per_atom": 10.0, "centre_eV": -7.52, "lower_mark_eV": -7.6, "upper_mark_eV": -7.4}, "Br 4p": {"electrons_per_atom": 5.6, "centre_eV": -1.68, "lower_mark_eV": -3.6, "upper_mark_eV": -0.6}}, "shares_within_0.3_eV_of_the_valence_band_top_percent": {"Br 4p": 78, "Ag 4d": 19, "Cd 4d": 1, "the rest": 2}, "shares_within_0.3_eV_of_the_conduction_band_bottom_percent": {"Br 4p": 70, "Ag 4d": 27, "Cd 4d": 1, "the rest": 3}, "shares_of_the_highest_filled_state_percent": {"Br 4p": 79, "Ag 4d": 19, "Cd 4d": 1, "the rest": 1}, "shares_of_the_lowest_empty_state_percent": {"Br 4p": 69, "Ag 4d": 27, "Cd 4d": 1, "the rest": 3}}, "ground_state": {"method": "r²SCAN+rVV10", "program": "our DFT code", "energy_above_hull_meV_per_atom": 57, "magnetic_order": "antiferromagnetic"}, "notes_on_the_results": {"notes": ["The remaining notes are on the crystal's structure and ground state.", "In r²SCAN+rVV10, a gap as narrow as this crystal's is often half the real one, or less."]}, "run_times": {"this_property": ["Our DFT code, r²SCAN+rVV10 single point with density of states (20 atoms, 75 k-points, 405-point k-mesh for the density of states, spin-polarised): 7.5 min on 16 vCPUs (Intel Xeon)."]}}